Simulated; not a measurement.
{"formula": "Sr18Ni13O42", "space_group": "P1", "property": "electric field gradients and quadrupole couplings", "method": {"name": "r²SCAN+U (U = 2.4 eV on Ni)", "program": "our DFT code", "known_error": "In our tests on 74 crystals, none a known magnet or with a U, 83 quadrupole couplings lay typically 10% from the measured ones, but small ones can be far off, and in four salts with nearly degenerate d orbitals Fe's Mössbauer splittings were mostly 1.6 to 3 times too large."}, "notes": ["The gradients are for atoms at rest. Vzz is the tensor's principal value of largest size. A coupling is the size of eQVzz/h, for the isotope's tabulated quadrupole moment Q (Stone, IAEA, INDC(NDS)-0833, 2021). A site's number counts its element's sites in the structure's order.", "The gradients are those of the magnetic state, whose order, uneven filling of the orbitals or slight distortion can give a site a gradient or an asymmetry that the structure's symmetry forbids. Where it makes a site's atoms differ, the largest is given. An NQR line leaves out the hyperfine field of that order, which would split it.", "The remaining notes are on the crystal's structure and ground state.", "In our tests on oxides, the gap in r²SCAN with a U missed measured ones by 0.5 eV on average, and was about as often too wide as too narrow.", "r²SCAN+U can choose the wrong magnetic order, or give one to a crystal that really has none.", "With a U, an order of the d orbitals can distort a crystal far more than it really does."], "caution": "Some of these results are doubtful; see the notes after them.", "structure": {"cell": {"a": 9.461, "b": 9.463, "c": 13.138, "alpha": 68.89, "beta": 68.9, "gamma": 60.01}, "sites": [["Sr", "1a", 0, 0, 0], ["Sr", "1a", 0.0065, 0.7408, 0.8348], ["Sr", "1a", 0.0895, 0.1124, 0.6712], ["Sr", "1a", 0.1493, 0.8656, 0.5018], ["Sr", "1a", 0.2355, 0.228, 0.3287], ["Sr", "1a", 0.275, 0.947, 0.1617], ["Sr", "1a", 0.3066, 0.357, 0.0008], ["Sr", "1a", 0.3842, 0.0819, 0.8355], ["Sr", "1a", 0.4349, 0.4469, 0.6728], ["Sr", "1a", 0.5091, 0.1488, 0.5008], ["Sr", "1a", 0.5175, 0.5923, 0.3271], ["Sr", "1a", 0.5893, 0.2813, 0.1624], ["Sr", "1a", 0.643, 0.6634, 0.0009], ["Sr", "1a", 0.7248, 0.3627, 0.836], ["Sr", "1a", 0.7545, 0.7916, 0.6721], ["Sr", "1a", 0.7929, 0.5068, 0.502], ["Sr", "1a", 0.8712, 0.8739, 0.3285], ["Sr", "1a", 0.9236, 0.6343, 0.1603], ["Ni", "1a", 0.0116, 0.3676, 0.9168], ["Ni", "1a", 0.0797, 0.4373, 0.7109], ["Ni", "1a", 0.1576, 0.5117, 0.4932], ["Ni", "1a", 0.2256, 0.5822, 0.2746], ["Ni", "1a", 0.2939, 0.6522, 0.0661], ["Ni", "1a", 0.3715, 0.7282, 0.8386], ["Ni", "1a", 0.4427, 0.7988, 0.6244], ["Ni", "1a", 0.5106, 0.866, 0.4211], ["Ni", "1a", 0.5783, 0.9353, 0.2158], ["Ni", "1a", 0.728, 0.0854, 0.766], ["Ni", "1a", 0.7985, 0.1551, 0.5568], ["Ni", "1a", 0.8715, 0.2334, 0.3391], ["Ni", "1a", 0.942, 0.2998, 0.1226], ["O", "1a", 0.042, 0.5455, 0.3732], ["O", "1a", 0.0426, 0.2982, 0.2186], ["O", "1a", 0.0652, 0.2401, 0.8177], ["O", "1a", 0.0852, 0.632, 0.6166], ["O", "1a", 0.1116, 0.7683, 0.171], ["O", "1a", 0.1405, 0.1933, 0.0159], ["O", "1a", 0.1582, 0.6909, 0.9763], ["O", "1a", 0.1848, 0.4215, 0.818], ["O", "1a", 0.19, 0.7053, 0.3723], ["O", "1a", 0.2556, 0.4701, 0.1709], ["O", "1a", 0.2572, 0.7692, 0.7156], ["O", "1a", 0.2723, 0.3328, 0.614], ["O", "1a", 0.3299, 0.9924, 0.5186], ["O", "1a", 0.3334, 0.8381, 0.9751], ["O", "1a", 0.3512, 0.396, 0.3699], ["O", "1a", 0.3808, 0.9089, 0.3268], ["O", "1a", 0.41, 0.6148, 0.1703], ["O", "1a", 0.4129, 0.9235, 0.7152], ["O", "1a", 0.4386, 0.1289, 0.1409], ["O", "1a", 0.4678, 0.6851, 0.5188], ["O", "1a", 0.4802, 0.517, 0.9758], ["O", "1a", 0.5356, 0.2335, 0.8456], ["O", "1a", 0.5531, 0.0472, 0.3267], ["O", "1a", 0.5668, 0.6134, 0.7157], ["O", "1a", 0.599, 0.7968, 0.1401], ["O", "1a", 0.6126, 0.1229, 0.6583], ["O", "1a", 0.6369, 0.8237, 0.5185], ["O", "1a", 0.6751, 0.3395, 0.4583], ["O", "1a", 0.692, 0.7367, 0.3265], ["O", "1a", 0.693, 0.8927, 0.8452], ["O", "1a", 0.746, 0.4012, 0.2162], ["O", "1a", 0.7647, 0.2716, 0.6588], ["O", "1a", 0.7716, 0.9567, 0.1401], ["O", "1a", 0.8356, 0.031, 0.4593], ["O", "1a", 0.8374, 0.3139, 0.0156], ["O", "1a", 0.8766, 0.05, 0.8451], ["O", "1a", 0.8836, 0.5407, 0.8181], ["O", "1a", 0.9134, 0.9705, 0.6588], ["O", "1a", 0.9397, 0.1061, 0.2193], ["O", "1a", 0.9577, 0.4969, 0.0157], ["O", "1a", 0.9758, 0.4449, 0.6148], ["O", "1a", 0.9852, 0.1902, 0.4615]], "relaxed_in": "r²SCAN+U (U = 2.4 eV on Ni)", "starting_structure": "a calculated one from the Materials Project"}, "values": {"sites": {"Sr1": {"Vzz_1e21_V_per_m2": 3.79, "asymmetry": 0.53, "isotope": "87Sr", "quadrupole_coupling_size_MHz": 27.9, "highest_NQR_line_MHz": 4.55}, "Sr2": {"Vzz_1e21_V_per_m2": 6.98, "asymmetry": 0.52, "isotope": "87Sr", "quadrupole_coupling_size_MHz": 51.5, "highest_NQR_line_MHz": 8.38}, "Sr3": {"Vzz_1e21_V_per_m2": 4.47, "asymmetry": 0.93, "isotope": "87Sr", "quadrupole_coupling_size_MHz": 32.9, "highest_NQR_line_MHz": 5.09}, "Sr4": {"Vzz_1e21_V_per_m2": 5.01, "asymmetry": 0.29, "isotope": "87Sr", "quadrupole_coupling_size_MHz": 36.9, "highest_NQR_line_MHz": 6.11}, "Sr5": {"Vzz_1e21_V_per_m2": 2.23, "asymmetry": 0.78, "isotope": "87Sr", "quadrupole_coupling_size_MHz": 16.5, "highest_NQR_line_MHz": 2.61}, "Sr6": {"Vzz_1e21_V_per_m2": -6.52, "asymmetry": 0.99, "isotope": "87Sr", "quadrupole_coupling_size_MHz": 48.1, "highest_NQR_line_MHz": 7.34}, "Sr7": {"Vzz_1e21_V_per_m2": 3.78, "asymmetry": 0.52, "isotope": "87Sr", "quadrupole_coupling_size_MHz": 27.9, "highest_NQR_line_MHz": 4.55}, "Sr8": {"Vzz_1e21_V_per_m2": 7.19, "asymmetry": 0.5, "isotope": "87Sr", "quadrupole_coupling_size_MHz": 53.1, "highest_NQR_line_MHz": 8.66}, "Sr9": {"Vzz_1e21_V_per_m2": 4.85, "asymmetry": 0.98, "isotope": "87Sr", "quadrupole_coupling_size_MHz": 35.8, "highest_NQR_line_MHz": 5.48}, "Sr10": {"Vzz_1e21_V_per_m2": 4.94, "asymmetry": 0.24, "isotope": "87Sr", "quadrupole_coupling_size_MHz": 36.4, "highest_NQR_line_MHz": 6.04}, "Sr11": {"Vzz_1e21_V_per_m2": -2.42, "asymmetry": 0.8, "isotope": "87Sr", "quadrupole_coupling_size_MHz": 17.8, "highest_NQR_line_MHz": 2.81}, "Sr12": {"Vzz_1e21_V_per_m2": -6.69, "asymmetry": 0.9, "isotope": "87Sr", "quadrupole_coupling_size_MHz": 49.3, "highest_NQR_line_MHz": 7.65}, "Sr13": {"Vzz_1e21_V_per_m2": 3.58, "asymmetry": 0.56, "isotope": "87Sr", "quadrupole_coupling_size_MHz": 26.4, "highest_NQR_line_MHz": 4.29}, "Sr14": {"Vzz_1e21_V_per_m2": 7.17, "asymmetry": 0.52, "isotope": "87Sr", "quadrupole_coupling_size_MHz": 52.9, "highest_NQR_line_MHz": 8.62}, "Sr15": {"Vzz_1e21_V_per_m2": 4.91, "asymmetry": 0.84, "isotope": "87Sr", "quadrupole_coupling_size_MHz": 36.2, "highest_NQR_line_MHz": 5.68}, "Sr16": {"Vzz_1e21_V_per_m2": 5.01, "asymmetry": 0.38, "isotope": "87Sr", "quadrupole_coupling_size_MHz": 37.0, "highest_NQR_line_MHz": 6.09}, "Sr17": {"Vzz_1e21_V_per_m2": 2.27, "asymmetry": 0.98, "isotope": "87Sr", "quadrupole_coupling_size_MHz": 16.7, "highest_NQR_line_MHz": 2.56}, "Sr18": {"Vzz_1e21_V_per_m2": 6.5, "asymmetry": 0.99, "isotope": "87Sr", "quadrupole_coupling_size_MHz": 48.0, "highest_NQR_line_MHz": 7.32}, "Ni1": {"Vzz_1e21_V_per_m2": 1.43, "asymmetry": 0.05, "isotope": "61Ni", "quadrupole_coupling_size_MHz": 5.6, "highest_NQR_line_MHz": 2.8}, "Ni2": {"Vzz_1e21_V_per_m2": 1.51, "asymmetry": 0.24, "isotope": "61Ni", "quadrupole_coupling_size_MHz": 5.9, "highest_NQR_line_MHz": 2.98}, "Ni3": {"Vzz_1e21_V_per_m2": -9.83, "asymmetry": 0.46, "isotope": "61Ni", "quadrupole_coupling_size_MHz": 38.5, "highest_NQR_line_MHz": 19.9}, "Ni4": {"Vzz_1e21_V_per_m2": 1.72, "asymmetry": 0.23, "isotope": "61Ni", "quadrupole_coupling_size_MHz": 6.73, "highest_NQR_line_MHz": 3.39}, "Ni5": {"Vzz_1e21_V_per_m2": 1.03, "asymmetry": 0.09, "isotope": "61Ni", "quadrupole_coupling_size_MHz": 4.05, "highest_NQR_line_MHz": 2.03}, "Ni6": {"Vzz_1e21_V_per_m2": 6.91, "asymmetry": 0.03, "isotope": "61Ni", "quadrupole_coupling_size_MHz": 27.1, "highest_NQR_line_MHz": 13.5}, "Ni7": {"Vzz_1e21_V_per_m2": 0.76, "asymmetry": 0.13, "isotope": "61Ni", "quadrupole_coupling_size_MHz": 2.98, "highest_NQR_line_MHz": 1.49}, "Ni8": {"Vzz_1e21_V_per_m2": 0.35, "asymmetry": 0.14, "isotope": "61Ni", "quadrupole_coupling_size_MHz": 1.36, "highest_NQR_line_MHz": 0.681}, "Ni9": {"Vzz_1e21_V_per_m2": -2.82, "asymmetry": 0.07, "isotope": "61Ni", "quadrupole_coupling_size_MHz": 11.0, "highest_NQR_line_MHz": 5.53}, "Ni10": {"Vzz_1e21_V_per_m2": -0.5, "asymmetry": 0.18, "isotope": "61Ni", "quadrupole_coupling_size_MHz": 1.96, "highest_NQR_line_MHz": 0.983}, "Ni11": {"Vzz_1e21_V_per_m2": 1.35, "asymmetry": 0.23, "isotope": "61Ni", "quadrupole_coupling_size_MHz": 5.31, "highest_NQR_line_MHz": 2.68}, "Ni12": {"Vzz_1e21_V_per_m2": -10.0, "asymmetry": 0.41, "isotope": "61Ni", "quadrupole_coupling_size_MHz": 39.3, "highest_NQR_line_MHz": 20.2}, "Ni13": {"Vzz_1e21_V_per_m2": 1.4, "asymmetry": 0.27, "isotope": "61Ni", "quadrupole_coupling_size_MHz": 5.47, "highest_NQR_line_MHz": 2.77}, "O1": {"Vzz_1e21_V_per_m2": -9.98, "asymmetry": 0.72, "Vzz_axis": "at 90° to its shortest bond (to Ni)", "isotope": "17O", "quadrupole_coupling_size_MHz": 6.18, "highest_NQR_line_MHz": 1.71}, "O2": {"Vzz_1e21_V_per_m2": 9.88, "asymmetry": 0.71, "Vzz_axis": "towards a neighbouring Ni", "isotope": "17O", "quadrupole_coupling_size_MHz": 6.12, "highest_NQR_line_MHz": 1.7}, "O3": {"Vzz_1e21_V_per_m2": -12.0, "asymmetry": 0.26, "Vzz_axis": "at 90° to its shortest bond (to Ni)", "isotope": "17O", "quadrupole_coupling_size_MHz": 7.45, "highest_NQR_line_MHz": 2.21}, "O4": {"Vzz_1e21_V_per_m2": 10.4, "asymmetry": 0.72, "Vzz_axis": "towards a neighbouring Ni", "isotope": "17O", "quadrupole_coupling_size_MHz": 6.42, "highest_NQR_line_MHz": 1.78}, "O5": {"Vzz_1e21_V_per_m2": -11.7, "asymmetry": 0.14, "Vzz_axis": "at 89° to its shortest bond (to Ni)", "isotope": "17O", "quadrupole_coupling_size_MHz": 7.27, "highest_NQR_line_MHz": 2.17}, "O6": {"Vzz_1e21_V_per_m2": -11.6, "asymmetry": 0.29, "Vzz_axis": "at 89° to its shortest bond (to Ni)", "isotope": "17O", "quadrupole_coupling_size_MHz": 7.15, "highest_NQR_line_MHz": 2.11}, "O7": {"Vzz_1e21_V_per_m2": 11.3, "asymmetry": 0.35, "Vzz_axis": "towards a neighbouring Ni", "isotope": "17O", "quadrupole_coupling_size_MHz": 7.0, "highest_NQR_line_MHz": 2.05}, "O8": {"Vzz_1e21_V_per_m2": -12.0, "asymmetry": 0.26, "Vzz_axis": "at 90° to its shortest bond (to Ni)", "isotope": "17O", "quadrupole_coupling_size_MHz": 7.45, "highest_NQR_line_MHz": 2.21}, "O9": {"Vzz_1e21_V_per_m2": 8.07, "asymmetry": 0.9, "Vzz_axis": "towards a neighbouring Ni", "isotope": "17O", "quadrupole_coupling_size_MHz": 5.0, "highest_NQR_line_MHz": 1.34}, "O10": {"Vzz_1e21_V_per_m2": -11.9, "asymmetry": 0.17, "Vzz_axis": "at 89° to its shortest bond (to Ni)", "isotope": "17O", "quadrupole_coupling_size_MHz": 7.37, "highest_NQR_line_MHz": 2.2}, "O11": {"Vzz_1e21_V_per_m2": 12.0, "asymmetry": 0.5, "Vzz_axis": "towards a neighbouring Ni", "isotope": "17O", "quadrupole_coupling_size_MHz": 7.43, "highest_NQR_line_MHz": 2.13}, "O12": {"Vzz_1e21_V_per_m2": 9.62, "asymmetry": 0.87, "Vzz_axis": "towards a neighbouring Ni", "isotope": "17O", "quadrupole_coupling_size_MHz": 5.95, "highest_NQR_line_MHz": 1.61}, "O13": {"Vzz_1e21_V_per_m2": -11.2, "asymmetry": 0.28, "Vzz_axis": "at 90° to its shortest bond (to Ni)", "isotope": "17O", "quadrupole_coupling_size_MHz": 6.93, "highest_NQR_line_MHz": 2.05}, "O14": {"Vzz_1e21_V_per_m2": 11.1, "asymmetry": 0.38, "Vzz_axis": "towards a neighbouring Ni", "isotope": "17O", "quadrupole_coupling_size_MHz": 6.86, "highest_NQR_line_MHz": 2.0}, "O15": {"Vzz_1e21_V_per_m2": 9.08, "asymmetry": 0.93, "Vzz_axis": "towards a neighbouring Ni", "isotope": "17O", "quadrupole_coupling_size_MHz": 5.62, "highest_NQR_line_MHz": 1.51}, "O16": {"Vzz_1e21_V_per_m2": -10.7, "asymmetry": 0.72, "Vzz_axis": "at 90° to its shortest bond (to Ni)", "isotope": "17O", "quadrupole_coupling_size_MHz": 6.63, "highest_NQR_line_MHz": 1.84}, "O17": {"Vzz_1e21_V_per_m2": -11.9, "asymmetry": 0.15, "Vzz_axis": "at 89° to its shortest bond (to Ni)", "isotope": "17O", "quadrupole_coupling_size_MHz": 7.34, "highest_NQR_line_MHz": 2.19}, "O18": {"Vzz_1e21_V_per_m2": 12.0, "asymmetry": 0.5, "Vzz_axis": "towards a neighbouring Ni", "isotope": "17O", "quadrupole_coupling_size_MHz": 7.45, "highest_NQR_line_MHz": 2.14}, "O19": {"Vzz_1e21_V_per_m2": 15.2, "asymmetry": 0.17, "Vzz_axis": "towards a neighbouring Ni", "isotope": "17O", "quadrupole_coupling_size_MHz": 9.39, "highest_NQR_line_MHz": 2.8}, "O20": {"Vzz_1e21_V_per_m2": -11.1, "asymmetry": 0.28, "Vzz_axis": "at 90° to its shortest bond (to Ni)", "isotope": "17O", "quadrupole_coupling_size_MHz": 6.87, "highest_NQR_line_MHz": 2.03}, "O21": {"Vzz_1e21_V_per_m2": 11.2, "asymmetry": 0.37, "Vzz_axis": "towards a neighbouring Ni", "isotope": "17O", "quadrupole_coupling_size_MHz": 6.94, "highest_NQR_line_MHz": 2.03}, "O22": {"Vzz_1e21_V_per_m2": 14.1, "asymmetry": 0.11, "Vzz_axis": "towards a neighbouring Ni", "isotope": "17O", "quadrupole_coupling_size_MHz": 8.71, "highest_NQR_line_MHz": 2.61}, "O23": {"Vzz_1e21_V_per_m2": -10.8, "asymmetry": 0.71, "Vzz_axis": "at 90° to its shortest bond (to Ni)", "isotope": "17O", "quadrupole_coupling_size_MHz": 6.67, "highest_NQR_line_MHz": 1.85}, "O24": {"Vzz_1e21_V_per_m2": 11.9, "asymmetry": 0.51, "Vzz_axis": "towards a neighbouring Ni", "isotope": "17O", "quadrupole_coupling_size_MHz": 7.36, "highest_NQR_line_MHz": 2.11}, "O25": {"Vzz_1e21_V_per_m2": 15.0, "asymmetry": 0.17, "Vzz_axis": "towards a neighbouring Ni", "isotope": "17O", "quadrupole_coupling_size_MHz": 9.26, "highest_NQR_line_MHz": 2.76}, "O26": {"Vzz_1e21_V_per_m2": -11.2, "asymmetry": 0.33, "Vzz_axis": "at 89° to its shortest bond (to Ni)", "isotope": "17O", "quadrupole_coupling_size_MHz": 6.95, "highest_NQR_line_MHz": 2.04}, "O27": {"Vzz_1e21_V_per_m2": -11.1, "asymmetry": 0.28, "Vzz_axis": "at 90° to its shortest bond (to Ni)", "isotope": "17O", "quadrupole_coupling_size_MHz": 6.88, "highest_NQR_line_MHz": 2.03}, "O28": {"Vzz_1e21_V_per_m2": -7.87, "asymmetry": 1.0, "isotope": "17O", "quadrupole_coupling_size_MHz": 4.87, "highest_NQR_line_MHz": 1.29}, "O29": {"Vzz_1e21_V_per_m2": -10.7, "asymmetry": 0.72, "Vzz_axis": "at 90° to its shortest bond (to Ni)", "isotope": "17O", "quadrupole_coupling_size_MHz": 6.6, "highest_NQR_line_MHz": 1.83}, "O30": {"Vzz_1e21_V_per_m2": 14.2, "asymmetry": 0.11, "Vzz_axis": "towards a neighbouring Ni", "isotope": "17O", "quadrupole_coupling_size_MHz": 8.79, "highest_NQR_line_MHz": 2.63}, "O31": {"Vzz_1e21_V_per_m2": 11.1, "asymmetry": 0.76, "Vzz_axis": "towards a neighbouring Ni", "isotope": "17O", "quadrupole_coupling_size_MHz": 6.9, "highest_NQR_line_MHz": 1.9}, "O32": {"Vzz_1e21_V_per_m2": -11.3, "asymmetry": 0.31, "Vzz_axis": "at 89° to its shortest bond (to Ni)", "isotope": "17O", "quadrupole_coupling_size_MHz": 6.97, "highest_NQR_line_MHz": 2.05}, "O33": {"Vzz_1e21_V_per_m2": 15.1, "asymmetry": 0.17, "Vzz_axis": "towards a neighbouring Ni", "isotope": "17O", "quadrupole_coupling_size_MHz": 9.33, "highest_NQR_line_MHz": 2.78}, "O34": {"Vzz_1e21_V_per_m2": -9.68, "asymmetry": 0.79, "Vzz_axis": "at 90° to its shortest bond (to Ni)", "isotope": "17O", "quadrupole_coupling_size_MHz": 5.99, "highest_NQR_line_MHz": 1.64}, "O35": {"Vzz_1e21_V_per_m2": -11.8, "asymmetry": 0.24, "Vzz_axis": "at 89° to its shortest bond (to Ni)", "isotope": "17O", "quadrupole_coupling_size_MHz": 7.28, "highest_NQR_line_MHz": 2.16}, "O36": {"Vzz_1e21_V_per_m2": 14.2, "asymmetry": 0.11, "Vzz_axis": "towards a neighbouring Ni", "isotope": "17O", "quadrupole_coupling_size_MHz": 8.78, "highest_NQR_line_MHz": 2.63}, "O37": {"Vzz_1e21_V_per_m2": -12.2, "asymmetry": 0.23, "Vzz_axis": "at 90° to its shortest bond (to Ni)", "isotope": "17O", "quadrupole_coupling_size_MHz": 7.53, "highest_NQR_line_MHz": 2.23}, "O38": {"Vzz_1e21_V_per_m2": -11.4, "asymmetry": 0.34, "Vzz_axis": "at 90° to its shortest bond (to Ni)", "isotope": "17O", "quadrupole_coupling_size_MHz": 7.08, "highest_NQR_line_MHz": 2.08}, "O39": {"Vzz_1e21_V_per_m2": -11.2, "asymmetry": 0.86, "Vzz_axis": "at 88° to its shortest bond (to Ni)", "isotope": "17O", "quadrupole_coupling_size_MHz": 6.93, "highest_NQR_line_MHz": 1.88}, "O40": {"Vzz_1e21_V_per_m2": -11.7, "asymmetry": 0.26, "Vzz_axis": "at 89° to its shortest bond (to Ni)", "isotope": "17O", "quadrupole_coupling_size_MHz": 7.23, "highest_NQR_line_MHz": 2.14}, "O41": {"Vzz_1e21_V_per_m2": -11.0, "asymmetry": 0.85, "Vzz_axis": "at 89° to its shortest bond (to Ni)", "isotope": "17O", "quadrupole_coupling_size_MHz": 6.81, "highest_NQR_line_MHz": 1.84}, "O42": {"Vzz_1e21_V_per_m2": 8.67, "asymmetry": 0.85, "Vzz_axis": "towards a neighbouring Ni", "isotope": "17O", "quadrupole_coupling_size_MHz": 5.36, "highest_NQR_line_MHz": 1.46}}}, "ground_state": {"method": "r²SCAN+U", "program": "our DFT code", "energy_above_hull_meV_per_atom": 22, "magnetic_order": "ferrimagnetic", "kind_of_order_is_decided_in_this_method": false}, "notes_on_the_results": {"notes": ["By Löwdin's projections, O19's p orbital along the axis of Vzz holds 1.38 electrons, and the two across it 1.77 each on average; O25's p orbital along the axis of Vzz holds 1.39 electrons, and the two across it 1.77 each on average; O33's p orbital along the axis of Vzz holds 1.38 electrons, and the two across it 1.77 each on average. These counts move charge from anions to cations, so they compare only between sites with like neighbours, and to about 0.03 electron. In our tests such counts followed large changes of a gradient, but not always those of about 10%.", "The gradient at Ni1, Ni2, Ni3, Ni4, Ni5, Ni6, Ni7, Ni8, Ni9, Ni10, Ni11, Ni12 and Ni13 is less sure than the known error says. In our repeats of gradients over 0.3 × 10²¹ V/m² that passed our other checks, our DFT code's and VASP's sizes differed by over a quarter at 17 of 48 sites of Ni and 12 of 44 of Ir, against 4% of all others.", "Where the asymmetry is near 1, Vzz's sign and axis say little.", "The remaining notes are on the crystal's structure and ground state.", "The crystal's relaxation began in space group R3 with 73 atoms in the primitive cell, and didn't keep that symmetry.", "Started from a learned potential's guess instead, DFT relaxes the crystal into another form, with space group R3 and 12.75 Å³ per atom, which is 3 meV per atom lower.", "The magnetic order is undecided, since the lowest states are too close to rank with confidence.", "The electrons with a U may settle in several states, and this is the lowest that a search found in this cell."]}, "run_times": {"this_property": ["Our DFT code, r²SCAN+U single point with electric field gradients (73 atoms, 60 k-points, spin-polarised): 28 min on 16 vCPUs (AMD EPYC).", "Our DFT code, r²SCAN+U single point (73 atoms, 60 k-points, spin-polarised): 12 min on 32 vCPUs (AMD EPYC).", "Together these used 14 vCPU-hours."]}}